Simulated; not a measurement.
{"formula": "ZrRh4Zn2Al", "space_group": "P4/mmm", "property": "electron–phonon coupling and superconductivity", "method": {"name": "Harmonic phonons and their coupling to the electrons by linear response in r²SCAN, without spin–orbit coupling, and then the isotropic Eliashberg equations, with an assumed μ* of 0.13, the conventional value (arXiv:cond-mat/9604124), which we take at the phonons' root mean square energy", "program": "dft", "known_error": "In our tests on 39 superconductors it gave 0.3 to 5.5 times the measured transition temperature, and typically 1.3 times, on 20 its λ was typically 1.5 times the value inferred from experiment, and a few metals that hardly superconduct, or don't, got transitions of up to 12 K."}, "notes": ["The mesh of phonons stands for a supercell 12 Å wide. The electrons' smearing of 0.4 eV, with which the phonons were calculated, can hide a weak charge-density wave. For the sums over the Fermi surface, the phonons and their coupling were interpolated onto a much denser mesh.", "A transition temperature of zero means that none was found down to 0.1 K."], "caution": "Some of these results are doubtful; see the notes after them.", "structure": {"cell": {"a": 4.293, "c": 6.189}, "sites": [["Zr", "1a", 0, 0, 0], ["Rh", "4i", 0, 0.5, 0.2642], ["Zn", "1b", 0, 0, 0.5], ["Zn", "1c", 0.5, 0.5, 0], ["Al", "1d", 0.5, 0.5, 0.5]], "relaxed_in": "r²SCAN", "starting_structure": "a calculated one from the Open Quantum Materials Database"}, "values": {"electron_phonon_coupling_lambda": 0.12, "lambda_by_the_element_that_moves": {"Zr": 0.02, "Rh": 0.07, "Zn": 0.03, "Al": 0.01}, "three_lowest_branches_share_of_lambda_percent": 29, "most_strongly_coupled_share_of_the_zone_that_gives_half_of_lambda_percent": 35, "superconducting_temperature_K": 0.0, "superconducting_temperature_at_other_mu_star_K": {"0.10": 0, "0.16": 0}, "superconducting_temperature_anisotropic_K": 0.0, "sommerfeld_coefficient_with_phonon_enhancement_mJ_per_K2_per_mol_of_formula_units": 5.3, "states_of_both_spins_at_fermi_level_per_eV_per_atom": 0.25, "plasma_energy_eV": 4.0, "root_mean_square_fermi_speed_1e6_m_per_s": 0.59, "coupling_weighted_logarithmic_mean_phonon_energy_meV": 17, "coupling_weighted_root_mean_square_phonon_energy_meV": 21, "lambda_times_mean_square_phonon_energy_meV2": 53, "phonon_energy_below_which_half_of_lambda_lies_meV": 17, "highest_phonon_energy_meV": 39}, "ground_state": {"method": "r²SCAN", "program": "dft", "energy_above_hull_meV_per_atom": 0, "magnetic_order": "none"}, "notes_on_the_results": {"notes": ["With an eighth of the points on the mesh for the Fermi surface, λ comes out 1% lower. The full mesh's density of states is within 3% of the converged one. The phonons' own mesh wasn't refined. At q = (0.5, 0, 0), q = (0.5, 0, 0.5), q = (0.5, 0.5, 0) and q = (0.5, 0.5, 0.5) in the reciprocal axes of the cell that is given, where a distortion would double the primitive cell, the phonons are merely interpolated, so an instability there could be missed."]}, "run_times": {"this_property": ["r²SCAN single point, 2 runs (8 atoms): 6 s (72 k-points) and 14 s (768 k-points) on 4 vCPUs (Intel Xeon).", "r²SCAN relaxation (8 atoms, 360 k-points, 4 steps): 16 s on 4 vCPUs (Intel Xeon).", "r²SCAN DFPT electron–phonon coupling with its ground state, Boltzmann resistivity and Eliashberg equations (8 atoms, 486 k-points, 18-point q-mesh, 9,216-point fine k- and q-mesh): 7.7 min on 60 vCPUs (Intel Xeon).", "Together these used 7.8 vCPU-hours."]}}